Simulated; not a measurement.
{"formula": "FeAl2O4", "space_group": "Fd-3m", "property": "the elastic constants, and the bulk, shear and Young's moduli", "method": {"name": "small strains, starting from the crystal as relaxed in revPBE", "program": "our DFT code", "run_in": "revPBE", "as_run": ["Our DFT code strained the relaxed crystal, in revPBE."], "in_general": "The cell is strained slightly along each independent direction, its atoms are relaxed, and the elastic constants are read from the stresses, in the ground state's own method and magnetic order. The moduli are Hill's means for a dense polycrystal at 0 K. They say how a perfect crystal gives at first, and nothing of when it yields or breaks. Our DFT code, VASP or ABINIT gives the forces and stresses, and our own scripts fit the constants to them. Outside our DFT code they also relax the atoms, and they correct VASP's stress for its cutoff.", "caveats": ["The ground state's runs didn't search the filling of the open d or f shell, so a state of lower energy, perhaps with a gap, may have been missed."]}, "notes": ["Our DFT code strained the relaxed crystal, in revPBE."], "caution": "Some of these results are doubtful; see the notes after them.", "structure": {"origin_choice": 2, "cell": {"a": 8.262}, "sites": [["Fe", "8a", 0.125, 0.125, 0.125], ["Al", "16d", 0.5, 0.5, 0.5], ["O", "32e", 0.2651, 0.2651, 0.2651]], "relaxed_in": "revPBE", "starting_structure": "a calculated one from the Materials Project"}, "values": {"bulk_modulus_in_GPa": null, "shear_modulus_in_GPa": null, "Young's_modulus_in_GPa": null}, "notes_on_the_results": {"notes": ["Stiffness: no reliable result. A strained cell lies 2.2 meV per atom higher than it would if its stress were linear in the strain, so the stresses give no reliable elastic constants. That can happen where a strain lets an open shell's orbitals or spins settle into another state, or where the crystal is near an instability.", "A linear fit to the stresses all the same gives, in GPa, C₁₁ = 218, C₁₂ = 156, C₄₄ = 104 (atoms relaxed under strains of about 2%, averaged over magnetic domains). Hill's mean of those gives a bulk modulus of 177 GPa and a shear modulus of 64.2 GPa. These numbers may be far off, and don't count as results."]}, "run_times": {"this_calculation": ["Our DFT code, revPBE relaxation in a fixed cell for the elastic constants, 5 runs (14 atoms, 12×12×12 k-mesh, spin-polarised): from 35 s (1 step) to 5.0 min (5 steps) on 16 vCPUs, summing to 14 min.", "Our DFT code, revPBE relaxation in a fixed cell for the elastic constants, with its SCF unconverged (14 atoms, 12×12×12 k-mesh, spin-polarised): 4.4 min on 16 vCPUs (Intel Xeon).", "Together these used 5.0 vCPU-hours."]}}